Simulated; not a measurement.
{"formula": "CaLa3Sn12", "space_group": "P4/mmm", "property": "relaxed structure and formation energy", "method": {"name": "r²SCAN", "program": "dft", "known_error": "On alloys and other crystals with few anions or none in our tests, it missed measured formation enthalpies by 0.05 eV per atom and volumes by 1.5% on average. Its competing phases and elements may have used any of our builds. Put on one zero, their energies agreed within 0.13 meV per atom in nine of ten, but about one magnetic run in fifty ended in another state."}, "notes": ["A learned potential took the relaxation's first steps, and DFT finished it. No distortion of lower symmetry was looked for, except any that an order of spins or orbitals brings, so the crystal may be unstable against one.", "The values with spin–orbit coupling rest on a further run, with no atom moved. All the others leave it out.", "The hull is built from a list of measured and predicted phases of these elements, in the same method. Most of those were relaxed by a learned potential and then loosely by DFT, which in a few left the potential's cell as it was.", "The states at the Fermi level are averaged over about 0.1 eV.", "A label such as La1 counts that element's sites, in the structure's order.", "The formation energy is relative to fcc Ca, double hcp La and grey Sn.", "Our list of phases has no other structure of this formula, so none was compared.", "r²SCAN puts grey tin, the reference for Sn, about 0.1 eV per atom too far below white tin, the metal (against the real difference in Mehl et al., arXiv:2010.07168). So a metal's formation energy can be about 0.1 eV too high for each Sn atom, as our fit to measured intermetallics also finds, with a wide scatter. That changes its energy above the hull only where elemental Sn is a competing phase."], "structure": {"cell": {"a": 4.782, "c": 19.159}, "sites": [["Ca", "1a", 0, 0, 0], ["La", "1b", 0, 0, 0.5], ["La", "2g", 0, 0, 0.2498], ["Sn", "1c", 0.5, 0.5, 0], ["Sn", "1d", 0.5, 0.5, 0.5], ["Sn", "2h", 0.5, 0.5, 0.2478], ["Sn", "4i", 0, 0.5, 0.1216], ["Sn", "4i", 0, 0.5, 0.3741]], "relaxed_in": "r²SCAN", "before_relaxation": {"source": "a calculated one from the Alexandria database", "space_group": "P4/mmm", "cell": {"a": 4.778, "c": 19.311}, "sites": [["Ca", "1a", 0, 0, 0], ["La", "1b", 0, 0, 0.5], ["La", "2g", 0, 0, 0.2502], ["Sn", "1c", 0.5, 0.5, 0], ["Sn", "1d", 0.5, 0.5, 0.5], ["Sn", "2h", 0.5, 0.5, 0.2483], ["Sn", "4i", 0, 0.5, 0.1222], ["Sn", "4i", 0, 0.5, 0.3746]]}}, "values": {"formation_energy_eV_per_atom": -0.509, "energy_above_hull_meV_per_atom": 15, "cohesive_energy_eV_per_atom": 3.82, "band_gap_eV": 0.0, "states_at_fermi_level_per_eV_per_atom": 0.57, "unenhanced_sommerfeld_coefficient_mJ_per_K2_per_mol_of_atoms": 1.35, "density_g_per_cm3": 7.13, "volume_Å3_per_atom": 27.38, "magnetic_order": "none", "formation_energy_with_spin_orbit_eV_per_atom": -0.508, "band_gap_with_spin_orbit_eV": 0.0, "states_at_fermi_level_with_spin_orbit_per_eV_per_atom": 0.59, "dimensions_of_bonding": 3, "is_polar": false, "nearest_neighbours_Å": {"Ca–Sn": 3.34, "Sn–Sn": 3.34, "La–Sn": 3.38}, "neighbours": {"Ca": "12 Sn (8 at 3.34 and 4 at 3.38 Å) [cuboctahedron]", "La1 and La2": "12 Sn at 3.38 to 3.43 Å [cuboctahedron]", "Sn1": "8 Sn at 3.34 Å and 4 Ca at 3.38 Å", "Sn2, Sn3 and Sn5": "4 La at 3.38 to 3.40 Å and 8 Sn at 3.38 to 3.40 Å [cuboctahedron]", "Sn4": "2 Ca at 3.34 Å, 8 Sn (2 at 3.34, 4 at 3.38 and 2 at 3.40 Å) and 2 La at 3.43 Å [cuboctahedron]"}, "lowest_mixture_of_other_formulas": [{"formula": "La2Sn5", "space_group": "Cmmm", "share_of_atoms": 0.656, "formation_energy_eV_per_atom": -0.641, "structure_is_from": "the Materials Project"}, {"formula": "CaSn2", "space_group": "R-3m", "share_of_atoms": 0.188, "formation_energy_eV_per_atom": -0.548, "structure_is_by_analogy": true}, {"formula": "Sn", "share_of_atoms": 0.156}], "energy_above_that_mixture_meV_per_atom": 15}, "notes_on_the_results": {"notes": ["The relaxed crystal is itself among the listed phases, one from Alexandria.", "No moments survive from a start with parallel spins."]}, "run_times": {"relaxation_and_ground_state": ["The learned potential PET-MAD, first guess at the structure, which DFT may not use (16 atoms): 12 s on 4 vCPUs (AMD EPYC).", "r²SCAN single point, 3 runs (16 atoms): from 13 s (72 k-points, light settings) to 21 s (72 k-points, spin-polarised, light settings) on 4 vCPUs (AMD EPYC), summing to 55 s.", "r²SCAN single point (16 atoms, 484 k-points): 26 s on 16 vCPUs (AMD EPYC).", "r²SCAN relaxation (16 atoms, 98 k-points, 4 steps): 14 s on 16 vCPUs (AMD EPYC).", "r²SCAN single point with band energies (16 atoms, 98 k-points, bands at 75 k-points): 25 s on 16 vCPUs (AMD EPYC).", "r²SCAN single point with density of states (16 atoms, 50 k-points, 400-point k-mesh for the density of states): 17 s on 16 vCPUs (AMD EPYC).", "r²SCAN+SOC single point with density of states (16 atoms, 50 k-points, 400-point k-mesh for the density of states): 41 s on 16 vCPUs (AMD EPYC).", "Together these used 37 vCPU-minutes."]}}